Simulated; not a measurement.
{"formula": "K2Fe(HPO4)(H2PO4)F2", "space_group": "P2_1", "property": "refractive index and optical absorption", "method": {"name": "r²SCAN+U by independent particles, moved to HSE06's gap, without excitons, local fields, phonons or spin–orbit coupling", "program": "dft", "known_error": "We have no test on magnets, and in our tests on 54 other crystals with direct gaps over 1.2 eV, it missed the refractive index measured below the gap by 3% on average."}, "notes": ["In a magnet one shift for all transitions is crude, and those within an ion's own shell, which colour many such crystals, are missing.", "The onsets share the error of HSE06's gap. In our tests on 44 magnetic insulators of 3d metals, HSE06 missed the measured gap, mostly an edge of absorption, by 0.7 eV on average, and was usually too wide.", "Coordinates of k are in the reciprocal axes of the conventional cell.", "The remaining notes are on the crystal's structure and ground state.", "In our tests on oxides, the gap in r²SCAN with a U missed measured ones by 0.5 eV on average, and was about as often too wide as too narrow.", "r²SCAN+U can choose the wrong magnetic order, or give one to a crystal that really has none."], "caution": "The crystal's structure or ground state is in some doubt; see the notes after the results.", "structure": {"cell": {"a": 4.796, "b": 8.317, "c": 10.842, "beta": 92.8}, "sites": [["K", "2a", 0.0038, 0, 0.0834], ["K", "2a", 0.0088, 0.2958, 0.5806], ["Fe", "2a", -0.0019, 0.8949, 0.7498], ["H", "2a", 0.4553, 0.7424, 0.9765], ["H", "2a", 0.4573, 0.553, 0.4776], ["H", "2a", 0.4858, 0.8844, 0.2472], ["P", "2a", 0.4879, 0.637, 0.1631], ["P", "2a", 0.4821, 0.6536, 0.6658], ["O", "2a", 0.2584, 0.2045, 0.2578], ["O", "2a", 0.2537, 0.0902, 0.7599], ["O", "2a", 0.2684, 0.5086, 0.1401], ["O", "2a", 0.2669, 0.786, 0.6424], ["O", "2a", 0.3448, 0.7854, 0.2213], ["O", "2a", 0.346, 0.5054, 0.7214], ["O", "2a", 0.4021, 0.1036, 0.4647], ["O", "2a", 0.401, 0.1937, 0.9658], ["F", "2a", 0.1816, 0.4892, 0.3982], ["F", "2a", 0.1806, 0.8067, 0.9007]], "relaxed_in": "r²SCAN+U (U = 2.5 eV on Fe)", "starting_structure": "a calculated one from the Materials Project"}, "values": {"refractive_index_at_long_wavelengths": 1.57, "electronic_permittivity": 2.48, "refractive_index_at_589_nm": 1.59, "refractive_index_at_589_nm_by_polarisation": {"at 14° from c": 1.56, "along b": 1.6, "at 17° from a": 1.62}, "birefringence_at_long_wavelengths": 0.048, "birefringence_at_589_nm": 0.052, "abbe_number": 43, "onset_of_direct_absorption_at_1_per_μm_eV": 4.36, "onset_above_band_gap_eV": 0.14, "onset_of_direct_absorption_at_10_per_μm_eV": 4.97, "direct_absorption_at_589_nm_per_μm": 0, "efficiency_of_an_ideal_solar_cell_0.5_μm_thick_by_direct_absorption_percent": 0.0}, "ground_state": {"method": "r²SCAN+U", "program": "dft", "energy_above_hull_meV_per_atom": 0, "magnetic_order": "ferromagnetic", "kind_of_order_is_decided_in_this_method": false}, "notes_on_the_results": {"notes": ["Every transition is moved up by 1.16 eV, which makes the least direct gap 4.36 eV, as in HSE06. The band gap in HSE06 is 4.22 eV, and without a phonon or the flip of a spin nothing is absorbed between the two.", "The transition across r²SCAN+U's least direct gap, at the zone-boundary point k = (0.5, 0.5, −0.5), is weak: its Kane energy 2|p|²/m is 0.14 eV, as a mean over polarisations. Several states lie at each end, and the Kane energy is summed over those at one end. No transition at that point up to 3.0 eV higher has a mean Kane energy of 1 eV.", "Some polarisation reaches 1 per μm at 4.36 eV, and at 4.47 eV all of them do, a spread of 0.11 eV. The first polarisation lies along b and the last at 18° from c, 90° apart.", "Up to 11 eV, the mean ε₂, smoothed by 0.1 eV, has 5 peaks, of which the lowest in energy and the most prominent are 0.39 at 4.5 eV, 0.70 at 5.2 eV, 0.90 at 6.0 eV and 0.54 at 8.0 eV.", "The remaining notes are on the crystal's structure and ground state.", "The magnetic order is undecided, since the lowest states are too close to rank with confidence.", "The gap depends on the order: in r²SCAN+U and on the same k-points, another state, with opposed spins and no net moment, has a gap that is 0.10 eV wider."]}, "run_times": {"this_property": ["HSE06 single point with band energies (36 atoms, 16 k-points, bands at 7 k-points, spin-polarised): 2.3 min on 16 vCPUs (Intel Xeon).", "r²SCAN+U single point with independent-particle optics (36 atoms, 96 k-points, 48-point k-mesh for the optics, 222 bands, k·p interpolation between the k-points, spin-polarised): 3.4 min on 16 vCPUs (Intel Xeon).", "r²SCAN+U single point with independent-particle optics (36 atoms, 96 k-points, 1 k-point for the optics, 64 empty bands, spin-polarised): 2.4 min on 16 vCPUs (Intel Xeon).", "Together these used 2.2 vCPU-hours."]}}